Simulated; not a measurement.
{"formula": "Sr3Mn2MoO9", "space_group": "P-3m1", "property": "magnetocrystalline anisotropy and orbital moments", "method": {"name": "r²SCAN with spin–orbit coupling, by second variation with a local stand-in for r²SCAN's exchange–correlation kernel in the spins' response", "program": "dft", "known_error": "On 20 ferromagnetic metals in our tests, given their measured structures and orders, it had the measured easy direction for 15 and the anisotropy constant within a factor of two for 10, but another order can reverse its sign."}, "notes": ["These values belong to the calculated collinear order, which may well not be the real one, and another order would have others.", "The finest k-mesh has 2,304 points, with 107 empty bands and a smearing of 0.1 eV.", "The remaining notes are on the crystal's structure and ground state.", "r²SCAN+U can choose the wrong magnetic order, or give one to a crystal that really has none."], "caution": "The crystal's structure or ground state is in some doubt; see the notes after the results.", "values": {"anisotropy_constant_MJ_per_m3": null}, "structure": {"cell": {"a": 5.556, "c": 6.843}, "sites": [["Sr", "1a", 0, 0, 0], ["Sr", "2d", "1/3", "2/3", 0.3154], ["Mn", "2d", "1/3", "2/3", 0.8415], ["Mo", "1b", 0, 0, 0.5], ["O", "3e", 0.5, 0, 0], ["O", "6i", 0.1621, 0.8379, 0.6606]], "relaxed_in": "r²SCAN+U (U = 1.7 eV on Mn and 2.7 eV on Mo)", "starting_structure": "a calculated one from the Alexandria database"}, "ground_state": {"method": "r²SCAN+U", "program": "dft", "energy_above_hull_meV_per_atom": 9, "magnetic_order": "ferromagnetic", "kind_of_order_is_decided_in_this_method": false}, "notes_on_the_results": {"notes": ["None of the figures below is given as a value, since it is an oxide or a halide that comes out as a metal, which is often false and then spoils the anisotropy.", "Spin–orbit coupling is added to the collinear state by second variation. In r²SCAN the spin moments within atomic spheres are Mn 3.33, Mo 0.05 μB. This calculation leaves out the U, so its moments and gap differ from the ground state's. The net spin moment gives μ₀M = 0.51 T.", "The easy axis comes out as c. Spins at right angles to it, along a, cost 0.0028 meV per magnetic atom more, so K = 0.0050 MJ/m³, to within about 0.0123 from the k-points and their smearing.", "Orbital moments within atomic spheres, in second variation, with the spins along c and then along a, and positive where parallel to the atom's spin: Mn −0.012 and −0.011; Mo −0.006 and −0.004 μB.", "The remaining notes are on the crystal's structure and ground state.", "The Mn ions lie on a symmetry axis and, by a rough count from the net moment, may have their d level partly filled, and no run started from a Jahn–Teller distortion that alternates from ion to ion. So r²SCAN+U could have missed a gap that needs such a distortion, or an order of the orbitals or charges.", "The crystal comes out as a metal with its U, which suits insulators: a U favours moments, and an order of charges or orbitals that would open a gap can be missed."]}, "run_times": {"this_property": ["r²SCAN single point with force-theorem magnetic anisotropy, 2 runs (15 atoms, 288 k-points, spin-polarised): 35 s and 1.7 min (2,304-point k-mesh for the non-self-consistent bands) on 16 vCPUs (AMD EPYC).", "pymatgen, Ewald sums of magnetic dipoles: 1 s on 4 vCPUs (AMD EPYC).", "Together these used 37 vCPU-minutes."]}}